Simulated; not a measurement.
{"formula": "FeAlSi", "space_group": "I4mm", "property": "plasma frequency and Fermi velocity", "method": {"name": "r²SCAN", "program": "The DFT code and BoltzTraP2 26.3.1", "known_error": "In our tests on 28 metals, its plasma frequencies missed the measured ones by 13% in the median and were mostly too high, most of all in the magnets Fe and FeSn, at 1.7 and 2.6 times the measured."}, "notes": ["BoltzTraP2 interpolated the bands from 252 irreducible k-points. The sums over the Fermi surface are at 300 K, without spin–orbit coupling. The plasma frequency is Drude's, unscreened. All electrons are taken to have one mean free path λ, which isn't calculated. Correlations that make electrons heavier are left out.", "These are the figures of the magnetic order that is given, and can change much with that order.", "The remaining notes are on the crystal's structure and ground state.", "r²SCAN puts the magnetic metals Cr, Fe and Co too low in energy beside many of their compounds, so one that has been made can seem unstable, most of all where that element is among its competing phases.", "r²SCAN can give a metal moments that are too large, or that the real one lacks, and can choose the wrong order."], "caution": "The crystal's structure or ground state is in some doubt; see the notes after the results.", "values": {"plasma_frequency_eV": 3.17, "rms_fermi_velocity_1e5_m_per_s": 4.93, "resistivity_times_mean_free_path_1e-16_ohm_m2": 28.0, "lowest_plasma_frequency_eV": 1.47, "highest_plasma_frequency_eV": 3.74, "resistivity_times_mean_free_path_along_best_axis_1e-16_ohm_m2": 20.7, "resistivity_times_mean_free_path_along_worst_axis_1e-16_ohm_m2": 98.2}, "structure": {"cell": {"a": 3.051, "c": 7.784}, "sites": [["Fe", "2a", 0, 0, 0], ["Al", "2a", 0, 0, 0.3273], ["Si", "2a", 0, 0, 0.6426]], "relaxed_in": "r²SCAN", "starting_structure": "a calculated one from the Alexandria database"}, "ground_state": {"method": "r²SCAN", "program": "dft", "energy_above_hull_meV_per_atom": 39, "magnetic_order": "antiferromagnetic", "kind_of_order_is_decided_in_this_method": false}, "notes_on_the_results": {"notes": ["The plasma frequency is 3.74 eV in the ab plane and 1.47 along c, with a root mean square of 3.17. On their own k-mesh, these sums have 0.19 states per eV and atom at the Fermi level.", "The resistivity times λ is 20.7 × 10⁻¹⁶ Ω m² in the ab plane and 98.2 along c, with a harmonic mean of 28.0.", "The remaining notes are on the crystal's structure and ground state.", "The magnetic order is undecided, since the lowest states are too close to rank with confidence."]}, "run_times": {"this_property": ["r²SCAN single point with band energies, 3 runs (6 atoms, 3,456 k-points, spin-polarised): from 15 s (bands at 252 k-points) to 17 s (bands at 105 k-points) on 16 vCPUs (AMD EPYC), summing to 48 s.", "BoltzTraP2, band interpolation and Boltzmann transport, 2 runs (6 atoms, 4 bands): 6 s (105 irreducible k-points) and 7 s (252 irreducible k-points) on 4 vCPUs (Intel Xeon).", "Together these used 14 vCPU-minutes."]}}